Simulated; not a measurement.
{"formula": "Cs3RbAg2Sb2", "space_group": "Pm", "property": "band gap", "method": {"name": "HSE06, without phonons or spin–orbit coupling, but for the values that name the coupling", "program": "dft", "known_error": "In our tests on 80 compounds of Cu or Ag, HSE06 missed the measured gap by 0.35 eV on average, and was usually too narrow."}, "notes": ["The change that spin–orbit coupling makes to the gap is from HSE06 made self-consistent with it."], "structure": {"cell": {"a": 6.819, "b": 6.637, "c": 7.369, "beta": 106.95}, "sites": [["Cs", "1a", 0, 0, 0], ["Cs", "1a", 0.3551, 0, 0.6737], ["Cs", "1b", 0.0725, 0.5, 0.347], ["Rb", "1b", 0.725, 0.5, 0.6713], ["Ag", "2c", 0.5347, 0.2467, 0.1782], ["Sb", "1a", 0.7811, 0, 0.4342], ["Sb", "1b", 0.3042, 0.5, 0.9175]], "relaxed_in": "r²SCAN+rVV10", "starting_structure": "a calculated one from the Open Quantum Materials Database"}, "values": {"band_gap_eV": 1.69, "gap_type": "direct", "valence_top_at": "Γ", "conduction_bottom_at": "Γ", "least_direct_gap_eV": 1.69, "band_gap_with_spin_orbit_eV": 1.68, "least_direct_gap_with_spin_orbit_eV": 1.68}, "ground_state": {"method": "r²SCAN+rVV10", "program": "dft", "energy_above_hull_meV_per_atom": 4, "band_gap_eV": 1.34, "band_gap_with_spin_orbit_eV": 1.33, "magnetic_order": "none"}, "run_times": {"this_property": ["HSE06 single point with band energies (8 atoms, 48 k-points, bands at 5 k-points): 19 s on 16 vCPUs (AMD EPYC).", "HSE06 single point (8 atoms, 18 k-points): 7 s on 16 vCPUs (AMD EPYC).", "HSE06+SOC single point (8 atoms, 18 k-points): 70 s on 16 vCPUs (Intel Xeon).", "Together these used 26 vCPU-minutes."]}}